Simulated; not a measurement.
{"series": "Light atoms in amorphous Ru₈₀P₂₀", "what_changes": "the guest", "about": "These values are gathered from the members' own records, and the series may have further members that aren't given here. A pair of members is compared in the methods that have both. The methods disagree on it if two put it in opposite orders, each by more than any stated margin, and it's otherwise too close to tell if one is within that margin. Signs are counted likewise. A percentage is null where the mean size is within the margin. Agreement between methods doesn't show that they're right.", "quantities": [{"quantity": "the solution energy at a cell's lowest site, from the element's gas (or diamond, or α-boron), in eV", "methods_and_checks": [{"for": ["H"], "about": "Plane-wave PAW DFT in VASP 6.6.1, as means over periodic cells of 100 to 120 atoms that learned potentials quenched. The learned potential PET-MAD-S 1.6 mapped the guest's sites and hops. r²SCAN chose among them, and relaxed the lowest site and the highest saddle. PBEsol and RPBE are single points on those structures, scaled to their own volumes of the host, and may themselves prefer others. No value includes vibrations, and the search can miss a lower site or chain. Between the cells of one glass, the activation energy of diffusion has a standard deviation of about 15%. The solution energy's is 0.06 eV for H in alloys and 0.2 eV in nitrides and carbides (of a typical 0.4 eV), 0.2 to 0.3 eV for N, O and F (about 10%), 0.3 to 0.4 eV for B, C and Cl (35 to 50%), and 0.2, 0.45 and 0.7 eV for He, S and Ar (about 20%). Br's is 0.7 eV, as large as its typical value. A smaller difference between two hosts may be chance. Its check against measurements missed. With zero-point terms, the main method's activation energies for H's hops in Pd–Si, Pd–Cu–Si and Fe–Ni–B were off by +32, +43 and −3%, or 26% on average, for a mark of 25% that was set beforehand. Four of those six measurements are of local hops, and against the two of long-range diffusion ours are about 50 and 80% too high. Near room temperature D was too low in all four glasses, by about 4 times (Fe–Ni–B), 30 (Pd–Si), several hundred or more (Ni–P) and 10⁵ (Ni–Zr, whose samples had less Zr and a few per cent of H). As effective barriers those are 34% too high on average, for the same mark, and their differences between the glasses were worse than a guess of none. In Pd–Si, r²SCAN's solution energy matched one that we derived from an isotherm, which is unsure by about 30%, while PBEsol's was 140% deeper and RPBE's about zero. The measured Fe–Ni glasses mostly had P or Mo too. A sample's H may fill its deepest sites, and against heavily loaded Ni–Zr and Ti–Ni our activation energies are about 70% higher."}, {"for": ["C", "N", "O", "F", "Cl"], "about": "Plane-wave PAW DFT in VASP 6.6.1, as means over periodic cells of 100 to 120 atoms that learned potentials quenched. The learned potential PET-MAD-S 1.6 mapped the guest's sites and hops. r²SCAN chose among them, and relaxed the lowest site and the highest saddle. PBEsol and RPBE are single points on those structures, scaled to their own volumes of the host, and may themselves prefer others. No value includes vibrations, and the search can miss a lower site or chain. Between the cells of one glass, the activation energy of diffusion has a standard deviation of about 15%. The solution energy's is 0.06 eV for H in alloys and 0.2 eV in nitrides and carbides (of a typical 0.4 eV), 0.2 to 0.3 eV for N, O and F (about 10%), 0.3 to 0.4 eV for B, C and Cl (35 to 50%), and 0.2, 0.45 and 0.7 eV for He, S and Ar (about 20%). Br's is 0.7 eV, as large as its typical value. A smaller difference between two hosts may be chance. This sort of case hasn't been checked against measurements. For H in metallic glasses, the same calculation mostly gave barriers that were too high, by 30 to 80%, and too low a D."}], "members": [{"member": "H", "r²SCAN": 0.01, "PBEsol": -0.21, "RPBE": 0.14}, {"member": "C", "r²SCAN": 0.53, "PBEsol": 0.41, "RPBE": 0.47}, {"member": "N", "r²SCAN": 0.42, "PBEsol": 0.14, "RPBE": 0.82}, {"member": "O", "note": "Its record lists doubts.", "r²SCAN": -0.71, "PBEsol": -0.72, "RPBE": -0.2}, {"member": "F", "note": "The mean activation energies are over only 2 of the 3 cells. Its record lists doubts.", "PBEsol": -0.54, "RPBE": -0.32}, {"member": "Cl", "note": "Its record lists doubts.", "PBEsol": 1.45, "RPBE": 2.02}]}, {"quantity": "the activation energy of permeation: the highest saddle on the lowest endless chain, from the element's gas (or diamond, or α-boron), in eV", "methods_and_checks": [{"for": ["H"], "about": "Plane-wave PAW DFT in VASP 6.6.1, as means over periodic cells of 100 to 120 atoms that learned potentials quenched. The learned potential PET-MAD-S 1.6 mapped the guest's sites and hops. r²SCAN chose among them, and relaxed the lowest site and the highest saddle. PBEsol and RPBE are single points on those structures, scaled to their own volumes of the host, and may themselves prefer others. No value includes vibrations, and the search can miss a lower site or chain. Between the cells of one glass, the activation energy of diffusion has a standard deviation of about 15%. The solution energy's is 0.06 eV for H in alloys and 0.2 eV in nitrides and carbides (of a typical 0.4 eV), 0.2 to 0.3 eV for N, O and F (about 10%), 0.3 to 0.4 eV for B, C and Cl (35 to 50%), and 0.2, 0.45 and 0.7 eV for He, S and Ar (about 20%). Br's is 0.7 eV, as large as its typical value. A smaller difference between two hosts may be chance. Its check against measurements missed. With zero-point terms, the main method's activation energies for H's hops in Pd–Si, Pd–Cu–Si and Fe–Ni–B were off by +32, +43 and −3%, or 26% on average, for a mark of 25% that was set beforehand. Four of those six measurements are of local hops, and against the two of long-range diffusion ours are about 50 and 80% too high. Near room temperature D was too low in all four glasses, by about 4 times (Fe–Ni–B), 30 (Pd–Si), several hundred or more (Ni–P) and 10⁵ (Ni–Zr, whose samples had less Zr and a few per cent of H). As effective barriers those are 34% too high on average, for the same mark, and their differences between the glasses were worse than a guess of none. In Pd–Si, r²SCAN's solution energy matched one that we derived from an isotherm, which is unsure by about 30%, while PBEsol's was 140% deeper and RPBE's about zero. The measured Fe–Ni glasses mostly had P or Mo too. A sample's H may fill its deepest sites, and against heavily loaded Ni–Zr and Ti–Ni our activation energies are about 70% higher."}, {"for": ["C", "N", "O", "F", "Cl"], "about": "Plane-wave PAW DFT in VASP 6.6.1, as means over periodic cells of 100 to 120 atoms that learned potentials quenched. The learned potential PET-MAD-S 1.6 mapped the guest's sites and hops. r²SCAN chose among them, and relaxed the lowest site and the highest saddle. PBEsol and RPBE are single points on those structures, scaled to their own volumes of the host, and may themselves prefer others. No value includes vibrations, and the search can miss a lower site or chain. Between the cells of one glass, the activation energy of diffusion has a standard deviation of about 15%. The solution energy's is 0.06 eV for H in alloys and 0.2 eV in nitrides and carbides (of a typical 0.4 eV), 0.2 to 0.3 eV for N, O and F (about 10%), 0.3 to 0.4 eV for B, C and Cl (35 to 50%), and 0.2, 0.45 and 0.7 eV for He, S and Ar (about 20%). Br's is 0.7 eV, as large as its typical value. A smaller difference between two hosts may be chance. This sort of case hasn't been checked against measurements. For H in metallic glasses, the same calculation mostly gave barriers that were too high, by 30 to 80%, and too low a D."}], "members": [{"member": "H", "r²SCAN": 0.67, "PBEsol": 0.5, "RPBE": 0.74}, {"member": "C", "r²SCAN": 1.91, "PBEsol": 1.88, "RPBE": 1.74}, {"member": "N", "r²SCAN": 1.75, "PBEsol": 1.51, "RPBE": 2.01}, {"member": "O", "note": "Its record lists doubts.", "r²SCAN": 0.76, "PBEsol": 0.73, "RPBE": 1.13}, {"member": "F", "note": "The mean activation energies are over only 2 of the 3 cells. Its record lists doubts.", "r²SCAN": 0.98, "PBEsol": 1.34, "RPBE": 1.36}, {"member": "Cl", "note": "Its record lists doubts.", "r²SCAN": 4.06, "PBEsol": 3.89, "RPBE": 4.28}], "agreement": {"margin": 0.05, "all methods": {"on_each_member's_sign": {"agree": 6, "disagree": 0}, "on_each_pair's_order": {"agree": 14, "disagree": 1}}, "PBEsol against r²SCAN": {"on_each_member's_sign": {"agree": 6, "disagree": 0}, "on_each_pair's_order": {"agree": 15, "disagree": 0}, "mean_difference": -0.0467, "mean_absolute_difference_as_percent_of_the_mean_size": 9.9, "mean_absolute_difference_in_changes_between_members_as_percent_of_their_mean_size": 16.8}, "RPBE against r²SCAN": {"on_each_member's_sign": {"agree": 6, "disagree": 0}, "on_each_pair's_order": {"agree": 14, "disagree": 1}, "mean_difference": 0.188, "mean_absolute_difference_as_percent_of_the_mean_size": 14.5, "mean_absolute_difference_in_changes_between_members_as_percent_of_their_mean_size": 17.4}}}, {"quantity": "the activation energy of diffusion: the highest saddle on the lowest endless chain, over the lowest site, in eV", "methods_and_checks": [{"for": ["H"], "about": "Plane-wave PAW DFT in VASP 6.6.1, as means over periodic cells of 100 to 120 atoms that learned potentials quenched. The learned potential PET-MAD-S 1.6 mapped the guest's sites and hops. r²SCAN chose among them, and relaxed the lowest site and the highest saddle. PBEsol and RPBE are single points on those structures, scaled to their own volumes of the host, and may themselves prefer others. No value includes vibrations, and the search can miss a lower site or chain. Between the cells of one glass, the activation energy of diffusion has a standard deviation of about 15%. The solution energy's is 0.06 eV for H in alloys and 0.2 eV in nitrides and carbides (of a typical 0.4 eV), 0.2 to 0.3 eV for N, O and F (about 10%), 0.3 to 0.4 eV for B, C and Cl (35 to 50%), and 0.2, 0.45 and 0.7 eV for He, S and Ar (about 20%). Br's is 0.7 eV, as large as its typical value. A smaller difference between two hosts may be chance. Its check against measurements missed. With zero-point terms, the main method's activation energies for H's hops in Pd–Si, Pd–Cu–Si and Fe–Ni–B were off by +32, +43 and −3%, or 26% on average, for a mark of 25% that was set beforehand. Four of those six measurements are of local hops, and against the two of long-range diffusion ours are about 50 and 80% too high. Near room temperature D was too low in all four glasses, by about 4 times (Fe–Ni–B), 30 (Pd–Si), several hundred or more (Ni–P) and 10⁵ (Ni–Zr, whose samples had less Zr and a few per cent of H). As effective barriers those are 34% too high on average, for the same mark, and their differences between the glasses were worse than a guess of none. In Pd–Si, r²SCAN's solution energy matched one that we derived from an isotherm, which is unsure by about 30%, while PBEsol's was 140% deeper and RPBE's about zero. The measured Fe–Ni glasses mostly had P or Mo too. A sample's H may fill its deepest sites, and against heavily loaded Ni–Zr and Ti–Ni our activation energies are about 70% higher."}, {"for": ["C", "N", "O", "F", "Cl"], "about": "Plane-wave PAW DFT in VASP 6.6.1, as means over periodic cells of 100 to 120 atoms that learned potentials quenched. The learned potential PET-MAD-S 1.6 mapped the guest's sites and hops. r²SCAN chose among them, and relaxed the lowest site and the highest saddle. PBEsol and RPBE are single points on those structures, scaled to their own volumes of the host, and may themselves prefer others. No value includes vibrations, and the search can miss a lower site or chain. Between the cells of one glass, the activation energy of diffusion has a standard deviation of about 15%. The solution energy's is 0.06 eV for H in alloys and 0.2 eV in nitrides and carbides (of a typical 0.4 eV), 0.2 to 0.3 eV for N, O and F (about 10%), 0.3 to 0.4 eV for B, C and Cl (35 to 50%), and 0.2, 0.45 and 0.7 eV for He, S and Ar (about 20%). Br's is 0.7 eV, as large as its typical value. A smaller difference between two hosts may be chance. This sort of case hasn't been checked against measurements. For H in metallic glasses, the same calculation mostly gave barriers that were too high, by 30 to 80%, and too low a D."}], "members": [{"member": "H", "r²SCAN": 0.66, "PBEsol": 0.71, "RPBE": 0.6}, {"member": "C", "r²SCAN": 1.39, "PBEsol": 1.47, "RPBE": 1.27}, {"member": "N", "r²SCAN": 1.33, "PBEsol": 1.37, "RPBE": 1.19}, {"member": "O", "note": "Its record lists doubts.", "r²SCAN": 1.47, "PBEsol": 1.44, "RPBE": 1.33}, {"member": "F", "note": "The mean activation energies are over only 2 of the 3 cells. Its record lists doubts.", "r²SCAN": 2.03, "PBEsol": 2.01, "RPBE": 1.86}, {"member": "Cl", "note": "Its record lists doubts.", "r²SCAN": 2.36, "PBEsol": 2.44, "RPBE": 2.25}], "agreement": {"margin": 0.05, "all methods": {"on_each_member's_sign": {"agree": 6, "disagree": 0}, "on_each_pair's_order": {"agree": 14, "disagree": 0, "too_close_to_tell": 1}}, "PBEsol against r²SCAN": {"on_each_member's_sign": {"agree": 6, "disagree": 0}, "on_each_pair's_order": {"agree": 14, "disagree": 0, "too_close_to_tell": 1}, "mean_difference": 0.0333, "mean_absolute_difference_as_percent_of_the_mean_size": 3.2, "mean_absolute_difference_in_changes_between_members_as_percent_of_their_mean_size": 8.1}, "RPBE against r²SCAN": {"on_each_member's_sign": {"agree": 6, "disagree": 0}, "on_each_pair's_order": {"agree": 15, "disagree": 0}, "mean_difference": -0.123, "mean_absolute_difference_as_percent_of_the_mean_size": 8.0, "mean_absolute_difference_in_changes_between_members_as_percent_of_their_mean_size": 6.2}}}]}